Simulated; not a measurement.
{"formula": "TlVCl2F", "space_group": "P4/mmm", "property": "relaxed structure and formation energy", "method": {"name": "r²SCAN+U (U = 1 eV on V)", "program": "our DFT code", "known_error": "On oxides and halides with a U in our tests, it missed measured formation enthalpies by 0.03 eV per atom and volumes by 1% on average. Its competing phases and elements may have used any of our builds. Put on one zero, their energies agreed within 0.13 meV per atom in nine of ten, but about one magnetic run in fifty ended in another state."}, "notes": ["A learned potential took the relaxation's first steps, and DFT finished it. No distortion of lower symmetry was looked for, except any that an order of spins or orbitals brings, so the crystal may be unstable against one.", "The values with spin–orbit coupling rest on a further run, with no atom moved and the spins started along c. All the others leave it out. In our tests on six compounds, our DFT code and VASP differed by 0.01 eV per atom on average in the coupling's effect on the formation energy.", "The hull is built from a list of measured and predicted phases of these elements, in the same method. Most of those were relaxed by a learned potential and then loosely by DFT, which in a few left the potential's cell as it was.", "The energies of the metals with a U, and of O₂, F₂ and Cl₂, each have a shift that is fitted to measured formation enthalpies.", "In our tests on fluorides of Cr and Co, the method favoured the metal's higher valence by about 0.2 eV per metal atom, which bears on the energy above the hull.", "The formation energy is relative to hcp Tl, V's fitted energy, Cl₂'s fitted energy and F₂'s fitted energy.", "Our list of phases has no other structure of this formula, so none was compared.", "Its gap is called direct or indirect in the zone of the magnetic cell, which is twice as large as the crystal's primitive cell and folds its bands.", "In our tests on five chlorides and bromides, the gap in r²SCAN with a U was up to 1.5 eV too narrow. We have tested no fluoride, whose gap may be several eV too narrow.", "With spin–orbit coupling a gap in r²SCAN+U is usually too narrow, so it needn't be nearer the real one than the gap without.", "r²SCAN+U can choose the wrong magnetic order, or give one to a crystal that really has none."], "values": {"formation_energy_eV_per_atom": -1.817, "energy_above_hull_meV_per_atom": 46, "band_gap_eV": 1.75, "gap_is_direct": true, "least_direct_gap_eV": 1.75, "density_g_per_cm3": 5.41, "volume_Å3_per_atom": 21.2, "magnetic_order": "antiferromagnetic", "kind_of_order_is_decided_in_this_method": true, "net_moment_μB_per_formula_unit": 0.0, "formation_energy_with_spin_orbit_eV_per_atom": -1.78, "band_gap_with_spin_orbit_eV": 1.41, "dimensions_of_bonding": 3, "is_polar": false, "nearest_neighbours_Å": {"V–F": 2.05, "V–Cl": 2.54, "Tl–Cl": 3.27}, "neighbours": {"Tl": "8 Cl at 3.27 Å [TlCl₈ cube]", "V": "2 F at 2.05 Å (180° apart) and 4 Cl at 2.54 Å [VF₂Cl₄ octahedron]", "Cl": "2 V at 2.54 Å (180° apart) and 4 Tl at 3.27 Å", "F": "2 V at 2.05 Å (180° apart)"}, "shortest_distances_of_other_pairs_Å": {"Tl–F": 3.6}, "lowest_mixture_of_other_formulas": [{"formula": "Tl4VCl6", "space_group": "P4/mnc", "share_of_atoms": 0.367, "formation_energy_eV_per_atom": -1.304, "structure_is_from": "Alexandria"}, {"formula": "TlVCl3", "space_group": "P6_3/mmc", "share_of_atoms": 0.333, "formation_energy_eV_per_atom": -1.458, "structure_is_from": "the Materials Project"}, {"formula": "VF2", "space_group": "P4_2/mnm", "share_of_atoms": 0.3, "formation_energy_eV_per_atom": -2.998, "structure_is_from": "the Materials Project"}], "energy_above_that_mixture_meV_per_atom": 46}, "structure": {"cell": {"a": 5.088, "c": 4.095}, "sites": [["Tl", "1a", 0, 0, 0], ["V", "1d", 0.5, 0.5, 0.5], ["Cl", "2e", 0, 0.5, 0.5], ["F", "1c", 0.5, 0.5, 0]], "relaxed_in": "r²SCAN+U (U = 1 eV on V)", "before_relaxation": {"source": "a calculated one from the Alexandria database", "space_group": "P4/mmm", "cell": {"a": 5.176, "c": 4.174}, "sites": [["Tl", "1a", 0, 0, 0], ["V", "1d", 0.5, 0.5, 0.5], ["Cl", "2e", 0, 0.5, 0.5], ["F", "1c", 0.5, 0.5, 0]]}}, "notes_on_the_results": {"notes": ["Through its 8 Cl, Tl shares faces with 2 Tl, edges with 4 Tl and 8 V, and corners with 8 Tl. Through its 4 Cl and 2 F, V shares edges with 8 Tl, and corners with 6 V (V–F/Cl–V 180°).", "Occupations of the d shells' natural orbitals, out of 1 for each spin, with U = 1 eV on V: V, majority 0.99 × 3, 0.13, 0.12 and minority 0.11, 0.10, 0.04 × 2, 0.03."]}, "run_times": {"relaxation_and_ground_state": ["The learned potential PET-OMat, first guess at the structure, which DFT may not use (5 atoms): 12 s on 4 vCPUs (Intel Xeon).", "Our DFT code, r²SCAN+U single point, 9 runs (spin-polarised): from 5 s (5 atoms, 64 k-points, light settings) to 10 s (10 atoms, 32 k-points, light settings) on 4 vCPUs (Intel Xeon), summing to 68 s.", "Our DFT code, r²SCAN+U relaxation, 2 runs (5 atoms, spin-polarised): 11 s (96 k-points, 6 steps) and 14 s (350 k-points, 2 steps) on 4 vCPUs (Intel Xeon).", "Our DFT code, r²SCAN+U relaxation (10 atoms, 192 k-points, spin-polarised, 4 steps): 7 s on 16 vCPUs (Intel Xeon).", "Our DFT code, r²SCAN+U single point (5 atoms, 54 k-points, light settings): 4 s on 4 vCPUs (Intel Xeon).", "Our DFT code, r²SCAN+U single point with band energies (10 atoms, 192 k-points, bands at 36 k-points, spin-polarised): 7 s on 16 vCPUs (Intel Xeon).", "Our DFT code, r²SCAN+U single point with band energies, 2 runs (10 atoms, spin-polarised): 12 s (3×3×3 k-mesh, bands at 8 k-points) and 23 s (192 k-points, bands at 14 k-points) on 4 vCPUs (Intel Xeon).", "Our DFT code, r²SCAN+U+SOC single point with band energies (10 atoms, 3×3×3 k-mesh, bands at 8 k-points): 21 s on 4 vCPUs (Intel Xeon).", "Our DFT code, r²SCAN+U+SOC single point with band energies (10 atoms, 3×3×3 k-mesh, with a search for the band edges over many further k-points): 9 s on 16 vCPUs (Intel Xeon).", "Together these used 17 vCPU-minutes."]}}